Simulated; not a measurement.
{"formula": "Sr5Ga6O14", "space_group": "P2_1/c", "property": "doping limits", "method": {"name": "r²SCAN supercells of the charged native defects, at one k-point, corrected for their size, and set against HSE06's band edges", "program": "VASP 6.6.1, with our DFT code for the band edges and the permittivity, and pydefect 0.10.1 for the correction", "known_error": "Where two crystals' limits differed by 0.75 eV or more, the one with the lower value had reached the higher measured carrier density in 26 of 26 p-type pairs, mostly against three oxides, and 36 of 47 n-type ones, and in wide gaps the limits can be too hopeful by 0.7 eV or more."}, "notes": ["The limits are from vacancies of Sr, Ga and O; interstitial Sr, Ga and O; the antisites O on Sr, O on Ga, Sr on O, Ga on O, Ga on Sr and Sr on Ga. Of the sites of O, only three were calculated. Net charges are in brackets, with any spin. With its electrons paired, each is taken at its usual charges, or, if it has none, at growing charges of both signs, up to one that is too great for it, and beyond 4 only as far as its ions' full charges lead. Unpaired electrons are tried where one of those states has a level for them. A listed state needn't be the defect's stable one anywhere in the gap, and at a high charge may include carriers that the host traps beside it. The supercell has 100 atoms, and its images lie 11.6 Å apart. There, at one mean-value k-point, away from Γ, VASP relaxed 141 defect structures with PBEsol, and then, with r²SCAN, each defect's best at each charge that it held. A relaxation stops, often at its first step in the second functional, once it is predicted to gain under 4 meV more in the first or 8 meV in the second, and that gain is counted. One that runs out of steps may have up to 50 meV left. The size correction (after Kumagai and Oba) uses a static permittivity of 8.2 to 12.2 by axis.", "A limit is the Fermi level at which the first of these native defects costs nothing, and says nothing of whether a dopant dissolves or is shallow.", "The remaining notes are on the crystal's structure and ground state.", "The measured crystal that matches it was made under high pressure, and may be only metastable at normal pressure.", "The gap in r²SCAN is typically 20 to 30% too narrow, by our tests."], "caution": "Some of these results are doubtful; see the notes after them.", "values": {"host_band_gap_eV": 4.76, "p_type_limit_above_valence_band_eV": null, "n_type_limit_below_conduction_band_eV": 0.53, "growth_for_these_limits": "the best for each doping"}, "structure": {"cell": {"a": 8.156, "b": 8.191, "c": 10.894, "beta": 92.33}, "sites": [["Sr", "2a", 0, 0, 0], ["Sr", "4e", 0.1593, 0.09, 0.469], ["Sr", "4e", 0.4083, 0.7477, 0.0026], ["Ga", "4e", 0.1043, 0.7287, 0.7394], ["Ga", "4e", 0.2688, 0.0862, 0.753], ["Ga", "4e", 0.3867, 0.0598, 0.2122], ["O", "4e", 0.1015, 0.1816, 0.8377], ["O", "4e", 0.1058, 0.7208, 0.9056], ["O", "4e", 0.1633, 0.5774, 0.1618], ["O", "4e", 0.228, 0.5819, 0.6515], ["O", "4e", 0.3369, 0.2381, 0.6387], ["O", "4e", 0.4133, 0.0586, 0.3771], ["O", "4e", 0.4243, 0.0104, 0.8654]], "relaxed_in": "r²SCAN", "starting_structure": "a measured one from the Crystallography Open Database"}, "ground_state": {"method": "r²SCAN", "program": "our DFT code", "energy_above_hull_meV_per_atom": 4, "magnetic_order": "none"}, "notes_on_the_results": {"notes": ["Aligned by the mean electrostatic potential, HSE06's valence-band top lies 0.77 eV below r²SCAN's, and its conduction-band bottom 0.31 eV above r²SCAN's, whose gap is 3.68 eV with the supercell's settings. The chemical potentials are bounded by the crystal's competing phases, calculated in our DFT code with r²SCAN at 0 K, and by O₂ at 1000 K and 1 bar, with free energies from CODATA and the NIST-JANAF tables. Any lower form of its own formula is ignored. These energies put the crystal 4 meV per atom above its competing phases of other formulas, which is within the functional's error, so it is taken as level with them, which narrows the chemical potentials' range or fixes them.", "p-type limit: not settled, since the whole cell rearranged around one form of Sr on O (4+), which might pin first. The structures that did settle put it at 0.82 eV or more, counted from the valence-band top into the gap. With the Fermi level at that value, the O vacancy (2+) costs nothing. This is with chemical potentials, counted from the elements at 0 K, of −4.87 eV for Sr, −4.06 eV for Ga and −1.10 eV for O, in equilibrium with O₂ gas at 1000 K and 1 bar, solid Sr₂Ga₂O₅ from the Materials Project and solid Sr₃Ga₄O₉ from the Materials Project.", "In that growth, with the Fermi level at the valence-band top, the formation energies, in the order in which the donors would pin it, are −1.63 eV for the O vacancy (2+), −2.14 eV for Sr on O (4+), −2.56 eV for Ga on O (5+), −1.01 eV for interstitial Sr (2+), −1.39 eV for interstitial Ga (3+), −0.65 eV for Ga on O (4+, spin 1/2), −0.02 eV for Ga on Sr (+), 0.54 eV for Sr on O (3+, spin 1/2), 0.88 eV for Ga on O (3+), 1.68 eV for interstitial Ga (2+, spin 1/2), 2.41 eV for Sr on O (2+), 4.16 eV for Ga on O (2+, spin 1/2), 3.90 eV for interstitial Ga (+), 4.40 eV for O on Ga (+) and 6.65 eV for Ga on O (+). Around the O vacancy (2+), its 2 nearest Ga (at first 1.85 to 1.89 Å away) move about 0.85 Å outwards.", "n-type limit: 0.53 eV, counted from the conduction-band bottom into the gap. With the Fermi level there, the Sr vacancy (2−) costs nothing. This is with chemical potentials, counted from the elements at 0 K, of −2.20 eV for Sr, −0.05 eV for Ga and −3.77 eV for O, in equilibrium with solid Sr₂Ga₂O₅ from the Materials Project, solid Sr₃Ga₄O₉ from the Materials Project and solid SrGa₄ from the Materials Project.", "In that growth, with the Fermi level at the conduction-band bottom, the formation energies, in the order in which the acceptors would pin it, are −1.05 eV for the Sr vacancy (2−), 0.32 eV for the Ga vacancy (3−), 0.50 eV for O on Sr (4−), 0.48 eV for interstitial O (2−), 0.30 eV for Ga on Sr (−), 2.22 eV for O on Ga (5−), 0.52 eV for Sr on Ga (−), 2.20 eV for O on Sr (3−, spin 1/2), 3.90 eV for O on Ga (4−, spin 1/2), 3.84 eV for O on Ga (3−), 2.68 eV for the Ga vacancy (2−, spin 1/2), 4.07 eV for Ga on O (3−), 3.63 eV for O on Sr (2−), 3.73 eV for Ga on O (2−, spin 1/2), 2.85 eV for interstitial O (−, spin 1/2), 6.21 eV for O on Ga (2−, spin 1/2), 3.86 eV for Ga on O (−), 6.84 eV for O on Sr (−, spin 1/2) and 9.29 eV for O on Ga (−). Where a defect costs more at a greater charge, by these energies it never takes that charge with the Fermi level in the gap. For the Sr vacancy (−), a lower form of O on Sr (4−), a lower form of Ga on O (−) and a lower form of Ga on O (3−) there is only a rough estimate from PBEsol, by which each would pin the Fermi level later. Around the Sr vacancy (2−), one Sr atom nearby moves 3.1 Å, into the empty site (so that the vacancy is then on that atom's site), and then has 7 O at 2.52 to 2.89 Å.", "HSE06 often falls short in a gap this wide. DD-RSH-CAM, a hybrid whose exact exchange follows the crystal's screening in r²SCAN, puts the band edges 6.6 eV apart, by our DFT code and without spin–orbit coupling. In oxides that is often 0.5 eV or more too wide. With its edges in place of HSE06's, the same defects would give an n-type limit of 1.04 eV. In our tests on four oxides and nitrides, published n-type limits lay within about 0.2 eV of DD-RSH-CAM's, and three p-type ones between the two hybrids'.", "O on Sr (2+), O on Sr (+), O on Ga (3+) and O on Ga (2+) are left out, since each doesn't hold that charge here, and takes electrons from the valence band or from distant atoms. Sr on O (2−) and Sr on O (−) are left out, since each doesn't hold that charge here, and gives electrons to the conduction band or to distant atoms. Whether a defect holds a charge was tested only in PBEsol or r²SCAN, so a state that is left out might be held with the Fermi level between r²SCAN's band edge and HSE06's."]}, "run_times": {"this_property": ["Our DFT code, r²SCAN single point (50 atoms, 18 k-points): 12 s on 16 vCPUs (AMD EPYC).", "Our DFT code, HSE06 single point with band energies (50 atoms, 8 k-points, bands at 1 k-point): 2.8 min on 32 vCPUs (AMD EPYC).", "Our DFT code, r²SCAN single point with band energies (50 atoms, 36 k-points, bands at 4 k-points): 19 s on 16 vCPUs (AMD EPYC).", "Our DFT code, r²SCAN DFPT Γ-point phonons, permittivity and Born charges with their ground state (50 atoms, 18 k-points, further k-points of its own for the field's response): 5.1 min on 16 vCPUs (AMD EPYC).", "pydefect, finite-size charge corrections, 175 runs: 2 to 4 s each on 4 vCPUs, summing to 6.7 min.", "Our DFT code, r²SCAN DFPT permittivity and Born charges with their ground state (50 atoms, 18 k-points, further k-points of its own for the field's response): 71 s on 16 vCPUs (AMD EPYC).", "Our DFT code, RPA@r²SCAN dielectric matrix at one q-point with its ground state (50 atoms, 1 k-point, 3,033 empty bands, 100 eV screening cutoff): 3.0 min on 16 vCPUs (AMD EPYC).", "Our DFT code, DD-RSH-CAM single point (50 atoms, 8 k-points): 4.2 min on 32 vCPUs (AMD EPYC).", "Our DFT code, DD-RSH-CAM's screened stand-in single point with band energies (50 atoms, 8 k-points, bands at 1 k-point): 3.2 min on 32 vCPUs (AMD EPYC).", "Its runs, timed or not, include those on the perfect crystal, and any on an element, but not those behind its hull of competing phases."]}}